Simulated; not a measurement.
{"formula": "Mg2Co5B4", "space_group": "Fmmm", "property": "electric field gradients and quadrupole couplings", "method": {"name": "r²SCAN", "program": "dft", "known_error": "In our tests on 74 crystals, none a known magnet or with a U, 83 quadrupole couplings lay typically 10% from the measured ones, but small ones can be far off, and in four salts with nearly degenerate d orbitals Fe's Mössbauer splittings were mostly 1.6 to 3 times too large."}, "notes": ["The gradients are for atoms at rest. Vzz is the tensor's principal value of largest size. A coupling is the size of eQVzz/h, for the isotope's tabulated quadrupole moment Q (Stone, IAEA, INDC(NDS)-0833, 2021). A site's number counts its element's sites in the structure's order.", "The gradients are those of the magnetic state, whose order, uneven filling of the orbitals or slight distortion can give a site a gradient or an asymmetry that the structure's symmetry forbids. Where it makes a site's atoms differ, the largest is given. An NQR line leaves out the hyperfine field of that order, which would split it.", "The remaining notes are on the crystal's structure and ground state.", "r²SCAN puts the magnetic metals Cr, Fe and Co too low in energy beside many of their compounds, so one that has been made can seem unstable, most of all where that element is among its competing phases.", "r²SCAN can give a metal moments that are too large, or that the real one lacks, and can choose the wrong order."], "caution": "Some of these results are doubtful; see the notes after them.", "values": {"sites": {"Mg": {"Vzz_1e21_V_per_m2": -0.69, "asymmetry": 0.43, "isotope": "25Mg", "quadrupole_coupling_size_MHz": 3.32, "highest_NQR_line_MHz": 0.963}, "Co1": {"Vzz_1e21_V_per_m2": -4.57, "asymmetry": 0.96, "isotope": "59Co", "quadrupole_coupling_size_MHz": 46.4, "highest_NQR_line_MHz": 8.95}, "Co2": {"Vzz_1e21_V_per_m2": 4.73, "asymmetry": 0.93, "isotope": "59Co", "quadrupole_coupling_size_MHz": 48.1, "highest_NQR_line_MHz": 9.35}, "Co3": {"Vzz_1e21_V_per_m2": -3.05, "asymmetry": 0.2, "isotope": "59Co", "quadrupole_coupling_size_MHz": 31.0, "highest_NQR_line_MHz": 6.61}, "B": {"Vzz_1e21_V_per_m2": 1.12, "asymmetry": 0.95, "Vzz_axis": "at 80° to its shortest bond (to Co)", "isotope": "11B", "quadrupole_coupling_size_MHz": 1.1, "highest_NQR_line_MHz": 0.627}}}, "structure": {"cell": {"a": 4.847, "b": 8.772, "c": 10.521}, "sites": [["Mg", "8i", 0, 0, 0.3609], ["Co", "4a", 0, 0, 0], ["Co", "8e", 0.25, 0.25, 0], ["Co", "8f", 0.25, 0.25, 0.25], ["B", "16m", 0, 0.146, 0.1371]], "relaxed_in": "r²SCAN", "starting_structure": "a calculated one from the Alexandria database"}, "ground_state": {"method": "r²SCAN", "program": "dft", "energy_above_hull_meV_per_atom": 33, "magnetic_order": "ferromagnetic", "kind_of_order_is_decided_in_this_method": false}, "notes_on_the_results": {"notes": ["By Löwdin's projections, B's p orbital along the axis of Vzz holds 0.89 electrons, and the two across it 0.98 each on average. These counts move charge from anions to cations, so they compare only between sites with like neighbours, and to about 0.03 electron. In our tests an imbalance of under 0.2 electron followed the gradient poorly.", "At Mg, Co1, Co2 and Co3, a coarser mesh of k-points may change the gradient by up to a quarter, or by 0.04 × 10²¹ V/m² where it is small.", "Where the asymmetry is near 1, Vzz's sign and axis say little.", "The remaining notes are on the crystal's structure and ground state.", "The magnetic order is undecided, since the lowest states are too close to rank with confidence."]}, "run_times": {"this_property": ["r²SCAN single point with electric field gradients, 2 runs (11 atoms, spin-polarised): 34 s (800 k-points) and 63 s (1,620 k-points) on 16 vCPUs (AMD EPYC).", "r²SCAN single point (11 atoms, 864 k-points, spin-polarised): 47 s on 16 vCPUs (AMD EPYC).", "Together these used 38 vCPU-minutes."]}}